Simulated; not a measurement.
{"formula": "C11H13ClN2O5S", "space_group": "P-1", "property": "electric field gradients and quadrupole couplings", "method": {"name": "r²SCAN+rVV10", "program": "dft", "known_error": "In our tests on 74 crystals, 83 quadrupole couplings of various elements lay typically 10% from the measured ones, and within 25% four times in five, though small ones can be far off."}, "notes": ["The gradients are for atoms at rest. Vzz is the tensor's principal value of largest size. A coupling is the size of eQVzz/h, for the isotope's tabulated quadrupole moment Q (Stone, IAEA, INDC(NDS)-0833, 2021). A site's number counts its element's sites in the structure's order.", "Our tests had no ²H, and no ¹⁴N in a molecule. Where water or a CH₃, NH₃ or NH₄ group turns, a measured coupling is an average, and can be far smaller.", "The remaining notes are on the crystal's structure and ground state.", "In a crystal of molecules, the gap in r²SCAN+rVV10 was typically 35 to 45% narrower than by G₀W₀ in our tests."], "caution": "Some of these results are doubtful; see the notes after them.", "structure": {"cell": {"a": 7.433, "b": 9.522, "c": 10.317, "alpha": 103.36, "beta": 106.37, "gamma": 105.25}, "sites": [["C", "2i", 0.0502, 0.2839, 0.4658], ["C", "2i", 0.1024, 0.677, 0.3104], ["C", "2i", 0.1695, 0.3928, 0.6176], ["C", "2i", 0.2157, 0.6085, 0.2296], ["C", "2i", 0.2362, 0.7892, 0.4592], ["C", "2i", 0.2744, 0.1067, 0.1365], ["C", "2i", 0.3299, 0.8172, 0.8549], ["C", "2i", 0.35, 0.2102, 0.0733], ["C", "2i", 0.4007, 0.0421, 0.207], ["C", "2i", 0.4029, 0.9201, 0.7893], ["C", "2i", 0.4549, 0.75, 0.9238], ["H", "2i", 0.0114, 0.6524, 0.6002], ["H", "2i", 0.0286, 0.7387, 0.2478], ["H", "2i", 0.1121, 0.5265, 0.1255], ["H", "2i", 0.1471, 0.236, 0.4225], ["H", "2i", 0.122, 0.0792, 0.1328], ["H", "2i", 0.1777, 0.7891, 0.8525], ["H", "2i", 0.2501, 0.3371, 0.6827], ["H", "2i", 0.2769, 0.494, 0.6151], ["H", "2i", 0.3321, 0.6965, 0.2185], ["H", "2i", 0.3191, 0.7301, 0.519], ["H", "2i", 0.343, 0.8878, 0.4522], ["H", "2i", 0.3468, 0.9624, 0.2587], ["H", "2i", 0.4018, 0.6663, 0.9722], ["O", "2i", 0.0452, 0.244, 0.9985], ["O", "2i", 0.0442, 0.4469, 0.6819], ["O", "2i", 0.0973, 0.0154, 0.748], ["O", "2i", 0.2897, 0.3813, 0.9557], ["O", "2i", 0.3589, 0.1099, 0.6495], ["N", "2i", 0.1107, 0.8437, 0.5317], ["N", "2i", 0.2191, 0.2834, 1.0039], ["S", "2i", 0.2372, 0.9884, 0.682], ["Cl", "2i", 0.3401, 0.5015, 0.3223]], "relaxed_in": "r²SCAN+rVV10", "starting_structure": "a measured one from the Crystallography Open Database"}, "values": {"sites": {"C1": {"Vzz_1e21_V_per_m2": 3.46, "asymmetry": 0.18}, "C2": {"Vzz_1e21_V_per_m2": 3.15, "asymmetry": 0.35}, "C3": {"Vzz_1e21_V_per_m2": 3.82, "asymmetry": 0.33}, "C4": {"Vzz_1e21_V_per_m2": 4.87, "asymmetry": 0.2}, "C5": {"Vzz_1e21_V_per_m2": 3.08, "asymmetry": 0.19}, "C6": {"Vzz_1e21_V_per_m2": 3.43, "asymmetry": 0.25}, "C7": {"Vzz_1e21_V_per_m2": 3.13, "asymmetry": 0.23}, "C8": {"Vzz_1e21_V_per_m2": -3.2, "asymmetry": 0.51}, "C9": {"Vzz_1e21_V_per_m2": 3.03, "asymmetry": 0.2}, "C10": {"Vzz_1e21_V_per_m2": -2.22, "asymmetry": 0.69}, "C11": {"Vzz_1e21_V_per_m2": 3.33, "asymmetry": 0.25}, "H1": {"Vzz_1e21_V_per_m2": 2.53, "asymmetry": 0.06, "isotope": "2H", "quadrupole_coupling_size_MHz": 0.175, "highest_NQR_line_MHz": 0.134}, "H2": {"Vzz_1e21_V_per_m2": 2.53, "asymmetry": 0.06, "isotope": "2H", "quadrupole_coupling_size_MHz": 0.175, "highest_NQR_line_MHz": 0.134}, "H3": {"Vzz_1e21_V_per_m2": 2.73, "asymmetry": 0.06, "isotope": "2H", "quadrupole_coupling_size_MHz": 0.189, "highest_NQR_line_MHz": 0.144}, "H4": {"Vzz_1e21_V_per_m2": 2.75, "asymmetry": 0.06, "isotope": "2H", "quadrupole_coupling_size_MHz": 0.19, "highest_NQR_line_MHz": 0.145}, "H5": {"Vzz_1e21_V_per_m2": 2.82, "asymmetry": 0.03, "isotope": "2H", "quadrupole_coupling_size_MHz": 0.195, "highest_NQR_line_MHz": 0.148}, "H6": {"Vzz_1e21_V_per_m2": 2.81, "asymmetry": 0.07, "isotope": "2H", "quadrupole_coupling_size_MHz": 0.194, "highest_NQR_line_MHz": 0.149}, "H7": {"Vzz_1e21_V_per_m2": 2.61, "asymmetry": 0.06, "isotope": "2H", "quadrupole_coupling_size_MHz": 0.18, "highest_NQR_line_MHz": 0.138}, "H8": {"Vzz_1e21_V_per_m2": 2.76, "asymmetry": 0.07, "isotope": "2H", "quadrupole_coupling_size_MHz": 0.191, "highest_NQR_line_MHz": 0.146}, "H9": {"Vzz_1e21_V_per_m2": 2.71, "asymmetry": 0.05, "isotope": "2H", "quadrupole_coupling_size_MHz": 0.188, "highest_NQR_line_MHz": 0.143}, "H10": {"Vzz_1e21_V_per_m2": 2.59, "asymmetry": 0.06, "isotope": "2H", "quadrupole_coupling_size_MHz": 0.179, "highest_NQR_line_MHz": 0.137}, "H11": {"Vzz_1e21_V_per_m2": 2.73, "asymmetry": 0.05, "isotope": "2H", "quadrupole_coupling_size_MHz": 0.189, "highest_NQR_line_MHz": 0.144}, "H12": {"Vzz_1e21_V_per_m2": 2.91, "asymmetry": 0.05, "isotope": "2H", "quadrupole_coupling_size_MHz": 0.201, "highest_NQR_line_MHz": 0.153}, "H13": {"Vzz_1e21_V_per_m2": 2.83, "asymmetry": 0.04, "isotope": "2H", "quadrupole_coupling_size_MHz": 0.196, "highest_NQR_line_MHz": 0.149}, "O1": {"Vzz_1e21_V_per_m2": -22.0, "asymmetry": 0.68, "isotope": "17O", "quadrupole_coupling_size_MHz": 13.6, "highest_NQR_line_MHz": 3.81}, "O2": {"Vzz_1e21_V_per_m2": -18.8, "asymmetry": 0.86, "isotope": "17O", "quadrupole_coupling_size_MHz": 11.6, "highest_NQR_line_MHz": 3.15}, "O3": {"Vzz_1e21_V_per_m2": 11.8, "asymmetry": 0.11, "isotope": "17O", "quadrupole_coupling_size_MHz": 7.32, "highest_NQR_line_MHz": 2.19}, "O4": {"Vzz_1e21_V_per_m2": -22.6, "asymmetry": 0.6, "isotope": "17O", "quadrupole_coupling_size_MHz": 14.0, "highest_NQR_line_MHz": 3.96}, "O5": {"Vzz_1e21_V_per_m2": 11.6, "asymmetry": 0.18, "isotope": "17O", "quadrupole_coupling_size_MHz": 7.18, "highest_NQR_line_MHz": 2.14}, "N1": {"Vzz_1e21_V_per_m2": -10.5, "asymmetry": 0.2, "isotope": "14N", "quadrupole_coupling_size_MHz": 5.18, "highest_NQR_line_MHz": 4.15}, "N2": {"Vzz_1e21_V_per_m2": -2.43, "asymmetry": 0.06, "isotope": "14N", "quadrupole_coupling_size_MHz": 1.2, "highest_NQR_line_MHz": 0.918}, "S": {"Vzz_1e21_V_per_m2": 2.77, "asymmetry": 0.27, "isotope": "33S", "quadrupole_coupling_size_MHz": 4.64, "highest_NQR_line_MHz": 2.35}, "Cl": {"Vzz_1e21_V_per_m2": 35.0, "asymmetry": 0.06, "Vzz_axis": "towards a neighbouring C", "isotope": "35Cl", "quadrupole_coupling_size_MHz": 69.0, "highest_NQR_line_MHz": 34.5}}}, "ground_state": {"method": "r²SCAN+rVV10", "program": "dft", "energy_above_hull_meV_per_atom": 374, "magnetic_order": "none"}, "notes_on_the_results": {"notes": ["By Löwdin's projections, Cl's p orbital along the axis of Vzz holds 1.30 electrons, and the two across it 1.96 each on average. These counts move charge from anions to cations, so they compare only between sites with like neighbours, and to about 0.03 electron. In our tests such counts followed large changes of a gradient, but not always those of about 10%.", "Where the asymmetry is near 1, Vzz's sign and axis say little."]}, "run_times": {"this_property": ["r²SCAN+rVV10 single point with electric field gradients (66 atoms, 72 k-points): 42 s on 16 vCPUs (Intel Xeon).", "r²SCAN+rVV10 single point (66 atoms, 72 k-points): 97 s on 16 vCPUs (Intel Xeon).", "Together these used 37 vCPU-minutes."]}}